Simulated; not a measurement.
{"formula": "Mg6MnVO8", "space_group": "P4/mmm", "property": "electric field gradients and quadrupole couplings", "method": {"name": "r²SCAN+U (U = 1.7 eV on Mn and 1 eV on V)", "program": "dft", "known_error": "In our tests on 74 crystals, none a known magnet or with a U, 83 quadrupole couplings lay typically 10% from the measured ones, but small ones can be far off, and in four salts with nearly degenerate d orbitals Fe's Mössbauer splittings were mostly 1.6 to 3 times too large."}, "notes": ["The gradients are for atoms at rest. Vzz is the tensor's principal value of largest size. A coupling is the size of eQVzz/h, for the isotope's tabulated quadrupole moment Q (Stone, IAEA, INDC(NDS)-0833, 2021). A site's number counts its element's sites in the structure's order.", "The gradients are those of the magnetic state, whose order, uneven filling of the orbitals or slight distortion can give a site a gradient or an asymmetry that the structure's symmetry forbids. Where it makes a site's atoms differ, the largest is given. An NQR line leaves out the hyperfine field of that order, which would split it.", "The remaining notes are on the crystal's structure and ground state.", "In our tests on oxides, the gap in r²SCAN with a U missed measured ones by 0.5 eV on average, and was about as often too wide as too narrow.", "r²SCAN+U can choose the wrong magnetic order, or give one to a crystal that really has none."], "caution": "Some of these results are doubtful; see the notes after them.", "structure": {"cell": {"a": 4.258, "c": 8.52}, "sites": [["Mg", "1a", 0, 0, 0], ["Mg", "1c", 0.5, 0.5, 0], ["Mg", "4i", 0, 0.5, 0.2468], ["Mn", "1b", 0, 0, 0.5], ["V", "1d", 0.5, 0.5, 0.5], ["O", "2e", 0, 0.5, 0.5], ["O", "2f", 0, 0.5, 0], ["O", "2g", 0, 0, 0.242], ["O", "2h", 0.5, 0.5, 0.2456]], "relaxed_in": "r²SCAN+U (U = 1.7 eV on Mn and 1 eV on V)", "starting_structure": "a calculated one from the Materials Project"}, "values": {"sites": {"Mg1": {"Vzz_1e21_V_per_m2": -0.78, "asymmetry": 0.1, "isotope": "25Mg", "quadrupole_coupling_size_MHz": 3.74, "highest_NQR_line_MHz": 1.12}, "Mg2": {"Vzz_1e21_V_per_m2": -0.23, "asymmetry": 0.34, "isotope": "25Mg", "quadrupole_coupling_size_MHz": 1.12, "highest_NQR_line_MHz": 0.329}, "Mg3": {"Vzz_1e21_V_per_m2": -0.061, "asymmetry": 0.0, "isotope": "25Mg", "quadrupole_coupling_size_MHz": 0.294, "highest_NQR_line_MHz": 0.088}, "Mn": {"Vzz_1e21_V_per_m2": 2.04, "asymmetry": 0.15, "isotope": "55Mn", "quadrupole_coupling_size_MHz": 16.2, "highest_NQR_line_MHz": 4.85}, "V": {"Vzz_1e21_V_per_m2": -0.49, "asymmetry": 0.97, "Vzz_axis": "at right angles to c", "isotope": "51V", "quadrupole_coupling_size_MHz": 0.616, "highest_NQR_line_MHz": 0.119}, "O1": {"Vzz_1e21_V_per_m2": 1.15, "asymmetry": 0.64, "isotope": "17O", "quadrupole_coupling_size_MHz": 0.709, "highest_NQR_line_MHz": 0.199}, "O2": {"Vzz_1e21_V_per_m2": 0.28, "asymmetry": 0.36, "isotope": "17O", "quadrupole_coupling_size_MHz": 0.175, "highest_NQR_line_MHz": 0.051}, "O3": {"Vzz_1e21_V_per_m2": -0.176, "asymmetry": 0.07, "isotope": "17O", "quadrupole_coupling_size_MHz": 0.109, "highest_NQR_line_MHz": 0.033}, "O4": {"Vzz_1e21_V_per_m2": 0.93, "asymmetry": 0.28, "isotope": "17O", "quadrupole_coupling_size_MHz": 0.577, "highest_NQR_line_MHz": 0.171}}}, "ground_state": {"method": "r²SCAN+U", "program": "dft", "energy_above_hull_meV_per_atom": 36, "magnetic_order": "antiferromagnetic", "kind_of_order_is_decided_in_this_method": false}, "notes_on_the_results": {"notes": ["By Löwdin's projections, V's d orbitals hold 3.69 electrons, and dxy + dx²−y² − (dxz + dyz)/2 − dz² is −0.01, with z along the axis of Vzz. These counts move charge from anions to cations, so they compare only between sites with like neighbours, and to about 0.03 electron. A positive imbalance makes Vzz more positive, but uneven p orbitals, which aren't counted, often outweigh it.", "Where the asymmetry is near 1, Vzz's sign and axis say little.", "The remaining notes are on the crystal's structure and ground state.", "The lowest calculated mixture of competing phases rests on the fitted energy of Mn, with which that metal's compounds are usually off by 0.1 eV for each of its atoms, and seldom by over 0.3. Alloys and other metal-rich compounds of Mn are left out in r²SCAN+U, and one of them might lower the mixture.", "The magnetic order is undecided, since the lowest states are too close to rank with confidence.", "In rougher runs, whose k-points may differ, another magnetic order lies only 1.1 meV per Mn or V atom above the one that is given, and has a gap in r²SCAN+U that is about 0.4 eV narrower.", "In its magnetic order, a distortion strains the crystal by up to 0.4%, which is averaged out in the structure that is given."]}, "run_times": {"this_property": ["r²SCAN+U single point with electric field gradients (32 atoms, 180 k-points, spin-polarised): 41 s on 16 vCPUs (AMD EPYC).", "r²SCAN+U single point (32 atoms, 180 k-points, spin-polarised): 64 s on 16 vCPUs (AMD EPYC).", "Together these used 28 vCPU-minutes."]}}